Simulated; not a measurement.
{"formula": "ZrTaMo2", "space_group": "Imm2", "property": "plasma frequency and Fermi velocity", "method": {"name": "r²SCAN", "program": "The DFT code and BoltzTraP2 26.3.1", "known_error": "In our tests on 28 metals, its plasma frequencies missed the measured ones by 13% in the median and were mostly too high, most of all in the magnets Fe and FeSn, at 1.7 and 2.6 times the measured."}, "notes": ["BoltzTraP2 interpolated the bands from 454 irreducible k-points. The sums over the Fermi surface are at 300 K, without spin–orbit coupling. The plasma frequency is Drude's, unscreened. All electrons are taken to have one mean free path λ, which isn't calculated. Correlations that make electrons heavier are left out."], "values": {"plasma_frequency_eV": 5.53, "rms_fermi_velocity_1e5_m_per_s": 5.1, "resistivity_times_mean_free_path_1e-16_ohm_m2": 9.03, "lowest_plasma_frequency_eV": 4.52, "highest_plasma_frequency_eV": 6.52, "resistivity_times_mean_free_path_along_best_axis_1e-16_ohm_m2": 6.48, "resistivity_times_mean_free_path_along_worst_axis_1e-16_ohm_m2": 13.9}, "structure": {"cell": {"a": 3.251, "b": 4.58, "c": 9.461}, "sites": [["Zr", "2a", 0, 0, 0], ["Ta", "2b", 0, 0.5, 0.2319], ["Mo", "2a", 0, 0, 0.4847], ["Mo", "2b", 0, 0.5, 0.7563]], "relaxed_in": "r²SCAN", "starting_structure": "a calculated one from the Alexandria database"}, "ground_state": {"method": "r²SCAN", "program": "dft", "energy_above_hull_meV_per_atom": 93, "magnetic_order": "none"}, "notes_on_the_results": {"notes": ["The plasma frequency is 6.52 eV along a, 5.36 along b and 4.52 along c, with a root mean square of 5.53. On their own k-mesh, these sums have 0.79 states per eV and atom at the Fermi level.", "The resistivity times λ is 6.48 × 10⁻¹⁶ Ω m² along a, 9.44 along b and 13.9 along c, with a harmonic mean of 9.03."]}, "run_times": {"this_property": ["r²SCAN single point with band energies, 3 runs (4 atoms, 648 k-points): from 19 s (bands at 188 k-points) to 29 s (bands at 454 k-points) on 4 vCPUs (Intel Xeon), summing to 74 s.", "BoltzTraP2, band interpolation and Boltzmann transport, 2 runs (4 atoms, 5 bands): 8 s (454 irreducible k-points) and 9 s (188 irreducible k-points) on 4 vCPUs (AMD EPYC).", "Together these used 6.1 vCPU-minutes."]}}